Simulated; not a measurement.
{"formula": "InGa3O6", "space_group": "P-1", "property": "Seebeck coefficient against doping and temperature", "of": {"carriers": "holes"}, "method": {"name": "Boltzmann equation at a constant relaxation time, on HSE06's bands with spin–orbit coupling, as our own script fitted them to its levels and r²SCAN's", "program": "The DFT code and BoltzTraP2 26.3.1"}, "notes": ["BoltzTraP2 interpolated the bands from 452 k-points that symmetry leaves distinct, and misses further points near the edges by about 2 meV.", "Each mass is that of one parabolic band with as many holes and the same conductivity or Seebeck coefficient.", "The values without an axis are for grains of all orientations side by side. In so low a symmetry the axes are the conductivity's principal ones, which are found anew at each doping and temperature.", "While one sign of carrier conducts, the coefficient depends on how the relaxation time changes with energy, and not on its length. The second set of values has scattering in proportion to the density of states, which in doped crystals missed measurements by more, nearly always falling short, and sometimes had the wrong sign.", "Doping only moves the Fermi level in the static crystal's bands, which is crude at 10²¹ per cm³. Phonon drag and polarons are left out, and whether the crystal can be so doped or so heated isn't calculated.", "The remaining notes are on the crystal's structure and ground state.", "The gap in r²SCAN is typically 20 to 30% too narrow, by our tests."], "caution": "Some of these results are doubtful; see the notes after them.", "values": {"net_doping_per_cm3": [1e+18, 1e+19, 1e+20, 1e+21], "seebeck_coefficient_microvolt_per_K": {"300 K": [771, 572, 374, 180], "600 K": [828, 630, 431, 233], "900 K": [865, 667, 468, 271]}, "seebeck_coefficient_with_scattering_by_density_of_states_microvolt_per_K": {"300 K": [721, 523, 328, 154], "600 K": [816, 618, 420, 227], "900 K": [856, 657, 459, 262]}, "seebeck_coefficient_by_axis_microvolt_per_K": {"best conducting": {"300 K": [765, 567, 369, 175], "600 K": [820, 622, 423, 225], "900 K": [851, 652, 454, 255]}, "second": {"300 K": [789, 591, 393, 194], "600 K": [836, 637, 439, 239], "900 K": [872, 674, 476, 278]}, "third": {"300 K": [772, 574, 376, 178], "600 K": [854, 656, 458, 263], "900 K": [911, 713, 515, 318]}}, "conductivity_over_relaxation_time_1e18_per_ohm_m_s": {"300 K": [0.0067, 0.067, 0.66, 5.9], "600 K": [0.0045, 0.045, 0.44, 4.2], "900 K": [0.0036, 0.036, 0.36, 3.4]}, "conductivity_over_relaxation_time_by_axis_1e18_per_ohm_m_s": {"best conducting": {"300 K": [0.014, 0.14, 1.4, 12], "600 K": [0.0087, 0.087, 0.87, 8.1], "900 K": [0.0067, 0.067, 0.66, 6.3]}, "second": {"300 K": [0.0039, 0.039, 0.39, 3.7], "600 K": [0.0029, 0.029, 0.29, 2.7], "900 K": [0.0024, 0.024, 0.24, 2.3]}, "third": {"300 K": [0.0025, 0.025, 0.25, 2.2], "600 K": [0.0018, 0.018, 0.18, 1.7], "900 K": [0.0017, 0.017, 0.17, 1.7]}}, "fermi_level_below_the_valence_band_top_eV": {"300 K": [-0.18, -0.12, -0.06, 0.01], "600 K": [-0.41, -0.29, -0.17, -0.04], "900 K": [-0.65, -0.47, -0.29, -0.11]}, "conductivity_mass_in_electron_masses": {"300 K": [4.2, 4.2, 4.2, 4.8], "600 K": [6.3, 6.3, 6.3, 6.7], "900 K": [7.8, 7.8, 7.9, 8.2]}, "seebeck_mass_in_electron_masses": {"300 K": [8.6, 8.6, 8.5, 8.0], "600 K": [6.7, 6.7, 6.6, 6.4], "900 K": [5.9, 5.9, 5.9, 5.8]}, "highest_power_factor_over_relaxation_time_1e10_W_per_m_K2_s": {"300 K": 19, "600 K": 23, "900 K": 25}, "doping_at_that_power_factor_per_cm3": {"300 K": 9e+20, "600 K": 1e+21, "900 K": 1e+21}, "seebeck_coefficient_at_that_power_factor_microvolt_per_K": {"300 K": 189, "600 K": 233, "900 K": 271}, "gap_of_these_bands_eV": 3.76}, "structure": {"cell": {"a": 6.289, "b": 6.498, "c": 6.677, "alpha": 72, "beta": 61.95, "gamma": 75.79}, "sites": [["In", "2i", 0.0768, 0.3118, 0.195], ["Ga", "2i", 0.1081, 0.1729, 0.7089], ["Ga", "2i", 0.4052, 0.8117, 0.2941], ["Ga", "2i", 0.4222, 0.6883, 0.8169], ["O", "2i", 0.0628, 0.6664, 0.0614], ["O", "2i", 0.1295, 0.9665, 0.2635], ["O", "2i", 0.2392, 0.3233, 0.4042], ["O", "2i", 0.3013, 0.6778, 0.6035], ["O", "2i", 0.3683, 0.0101, 0.7688], ["O", "2i", 0.4555, 0.3527, 0.9321]], "relaxed_in": "r²SCAN", "starting_structure": "an ordered model of a disordered alloy, made by putting other elements into a structure from the Materials Project or the Crystallography Open Database and relaxing it with the learned potential PET-OMat"}, "ground_state": {"method": "r²SCAN", "program": "dft", "energy_above_hull_meV_per_atom": 12, "magnetic_order": "none"}, "notes_on_the_results": {"notes": ["The bands are r²SCAN's, corrected by a fit to HSE06's own levels at 56 k-points. Near the edges the fit misses a point that is left out of it by about 14 meV, on average.", "The bands have a gap of 3.76 eV, against a gap of 2.64 eV in r²SCAN with spin–orbit coupling.", "Within 0.3 eV of their top, the valence bands have maxima at a point near k = (0.31, 0.05, 0.15) (2 valleys), at a point near k = (0.22, 0.5, 0.46) (2 valleys, 0.01 eV lower), at the zone-boundary point k = (0, 0, 0.5) (one valley, 0.13 eV lower), at Γ (one valley, 0.19 eV lower) and further off at other points. Here k is in the reciprocal axes of the conventional cell. Near the valence band's top the fit misses one of HSE06's own levels by 51 meV, so a valley there may be only the fit's, and the holes' masses and coefficients may be well off. Valleys with a barrier of under 15 meV between them count as one.", "The highest power factor is sought among the dopings of 10¹⁷ to 10²¹ per cm³ that give the coefficient the carriers' own sign, and leave the Fermi level within 0.5 eV of the gap. At 600 and 900 K it is still rising at one of those limits."], "on_the_method": {"known_error": "In our only tests with gaps over 1 eV in r²SCAN, on three oxides and TiCoSb, whose gaps reach 2.2 eV, it fell short of all 14 measured coefficients, typically by a third."}}, "run_times": {"this_property": ["r²SCAN+SOC single point with band energies, 9 runs (20 atoms, 48 k-points): from 18 s (bands at 10 k-points) to 40 s (bands at 76 k-points) on 16 vCPUs (AMD EPYC), summing to 4.6 min.", "Gaussian-process model of a hybrid's correction to the bands, 4 runs: 4 to 5 s each on 4 vCPUs (AMD EPYC), summing to 18 s.", "HSE06+SOC single point with band energies, 6 runs (20 atoms, 3×3×3 k-mesh, light settings): from 67 s (bands at 6 k-points) to 92 s (bands at 9 k-points) on 32 vCPUs (AMD EPYC), summing to 8.0 min.", "BoltzTraP2, band interpolation and Boltzmann transport (20 atoms, 13 bands, 452 irreducible k-points): 11 s on 4 vCPUs (AMD EPYC).", "BoltzTraP2, band interpolation and search for valleys (20 atoms, 13 bands, 452 irreducible k-points): 7 s on 4 vCPUs (AMD EPYC).", "Together these used 5.5 vCPU-hours."]}}